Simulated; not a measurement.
{"formula": "Na4BiPu3S8", "space_group": "R-3m", "property": "phonon spectrum", "method": {"name": "harmonic phonons by finite displacements in r²SCAN", "program": "The DFT code for the forces and phonopy 4.13 for the interpolation, with our own scripts for the force constants and sums", "known_error": "In our tests of r²SCAN on magnetic insulators, mostly with a U, the highest optical frequency at Γ, without any longitudinal shift, was typically 1% from the measured one and at worst 35% (17 crystals), and the entropy, which lacks the spins' part, up to 22% too low (4)."}, "notes": ["The force constants are from frozen waves at 4 distinct wavevectors, on a superlattice that is at least 16 Å across.", "The LO–TO splitting is from Born charges and ε∞ found by perturbation theory with PBEsol+U, on the crystal as relaxed in PBEsol+U, with a U of 4 eV on Pu, so the longitudinal modes and the highest frequency are less sure than the rest.", "The optical frequencies at Γ are without the shift of the longitudinal modes.", "The sums over the modes are given whether or not the crystal survives to each temperature, and leave out anharmonicity, thermal expansion and the spins' part.", "An instability between the calculated wavevectors could be missed, as could a weak one to a uniform strain.", "The Debye temperature is that of a Debye spectrum with the same mean frequency, and can lie far from the usual one, which rests on the sound waves.", "The dispersion's lines are in the reciprocal axes of the conventional cell, and run from Γ up to the wave that doubles the primitive cell. A point with * is interpolated, which is least sure for the lowest branches, and can make a real mode imaginary. At ζ = 0 the longitudinal modes have their shift for that direction.", "Wavevectors q are in the reciprocal axes of the conventional cell.", "The vibrations are calculated without spin–orbit coupling, which can shift them with such heavy atoms.", "We haven't tested the vibrations of any compound of Np, Pu, Am or Cm against measurement.", "The remaining notes are on the crystal's structure and ground state.", "A partly filled 5f shell has several states in r²SCAN, and a calculation can end in one that is up to 0.1 eV per atom above the lowest, with another gap and another ranking of the magnetic orders.", "r²SCAN puts the filled 5f levels of plutonium too high and the empty ones too low, so the real gap may be much wider than r²SCAN's.", "With spin–orbit coupling a gap in r²SCAN is usually too narrow, so it needn't be nearer the real one than the gap without.", "r²SCAN can choose the wrong magnetic order, or give one to a crystal that really has none."], "caution": "The crystal's structure or ground state is in some doubt; see the notes after the results.", "values": {"has_imaginary_modes": false, "highest_frequency_cm-1": 280, "optical_frequencies_at_gamma_cm-1": [55, 59, 59, 64, 64, 64, 91, 91, 96, 112, 112, 117, 117, 123, 143, 150, 150, 156, 156, 163, 169, 170, 170, 179, 187, 187, 200, 201, 201, 202, 203, 203, 204, 204, 205, 214, 214, 218, 227, 228, 228, 243, 256, 260, 260], "highest_longitudinal_frequency_at_gamma_cm-1": 280, "frequencies_at_zone_boundary_cm-1": {"q = (0, 0, 3/2)": [34, 34, 56, 63, 63, 63, 64, 68, 68, 105, 105, 107, 111, 111, 121, 121, 123, 142, 142, 148, 150, 150, 155, 155, 155, 173, 181, 181, 188, 195, 207, 207, 210, 210, 210, 211, 211, 211, 217, 217, 217, 225, 225, 247, 257, 257, 266, 270], "q = (0, 1/2, 1)": [45, 46, 50, 51, 62, 65, 72, 77, 78, 79, 89, 97, 112, 115, 127, 133, 137, 137, 149, 150, 150, 151, 152, 158, 162, 163, 175, 189, 201, 201, 203, 205, 206, 206, 208, 213, 213, 214, 218, 218, 220, 223, 241, 248, 250, 253, 255, 255], "q = (1/2, 0, 1/2)": [49, 50, 51, 52, 58, 59, 74, 80, 80, 81, 89, 97, 115, 118, 127, 129, 129, 130, 132, 142, 148, 148, 154, 154, 160, 162, 183, 191, 198, 198, 200, 206, 207, 209, 210, 212, 214, 215, 217, 220, 223, 232, 237, 240, 248, 253, 269, 270]}, "dispersion_cm-1": {"(ζ, 0, 0)": {"ζ = 0": [0, 0, 0, 55, 59, 59, 64, 64, 65, 91, 93, 96, 112, 113, 117, 118, 123, 143, 150, 150, 156, 163, 164, 169, 170, 175, 179, 187, 200, 201, 201, 202, 203, 203, 204, 204, 205, 214, 214, 218, 227, 227, 228, 243, 256, 260, 260, 280], "ζ = 3/4*": [39, 43, 54, 60, 61, 63, 63, 69, 72, 96, 97, 99, 112, 117, 120, 124, 126, 141, 145, 148, 150, 152, 156, 157, 160, 168, 175, 182, 201, 201, 203, 204, 205, 207, 209, 209, 213, 214, 215, 217, 221, 228, 228, 247, 255, 255, 261, 268], "ζ = 3/2": [45, 46, 50, 51, 62, 65, 72, 77, 78, 79, 89, 97, 112, 115, 127, 133, 137, 137, 149, 150, 150, 151, 152, 158, 162, 163, 175, 189, 201, 201, 203, 205, 206, 206, 208, 213, 213, 214, 218, 218, 220, 223, 241, 248, 250, 253, 255, 255]}, "(ζ, ζ, 0)": {"ζ = 0": [0, 0, 0, 55, 59, 59, 64, 64, 65, 91, 93, 96, 112, 113, 117, 118, 123, 143, 150, 150, 156, 163, 164, 169, 170, 175, 179, 187, 200, 201, 201, 202, 203, 203, 204, 204, 205, 214, 214, 218, 227, 227, 228, 243, 256, 260, 260, 280], "ζ = 1/3*": [50, 50, 53, 58, 59, 61, 64, 80, 81, 83, 91, 92, 118, 119, 121, 134, 134, 136, 139, 145, 147, 149, 158, 158, 161, 165, 172, 192, 198, 200, 202, 204, 206, 207, 209, 213, 214, 214, 215, 219, 220, 234, 240, 242, 248, 254, 257, 263], "ζ = 1/2": [45, 46, 50, 51, 62, 65, 72, 77, 78, 79, 89, 97, 112, 115, 127, 133, 137, 137, 149, 150, 150, 151, 152, 158, 162, 163, 175, 189, 201, 201, 203, 205, 206, 206, 208, 213, 213, 214, 218, 218, 220, 223, 241, 248, 250, 253, 255, 255]}, "(0, 0, ζ)": {"ζ = 0": [0, 0, 0, 56, 59, 59, 64, 64, 64, 91, 91, 97, 112, 112, 117, 117, 123, 144, 150, 150, 156, 156, 165, 170, 170, 178, 187, 187, 192, 200, 201, 201, 202, 203, 203, 204, 204, 205, 214, 214, 226, 228, 228, 243, 256, 260, 260, 274], "ζ = 3/4*": [24, 24, 39, 59, 62, 62, 64, 65, 65, 97, 97, 101, 111, 111, 118, 118, 123, 147, 149, 149, 150, 150, 161, 164, 164, 181, 183, 184, 184, 198, 205, 205, 205, 206, 206, 207, 207, 208, 218, 218, 220, 223, 223, 247, 259, 259, 261, 273], "ζ = 3/2": [34, 34, 56, 63, 63, 63, 64, 68, 68, 105, 105, 107, 111, 111, 121, 121, 123, 142, 142, 148, 150, 150, 155, 155, 155, 173, 181, 181, 188, 195, 207, 207, 210, 210, 210, 211, 211, 211, 217, 217, 217, 225, 225, 247, 257, 257, 266, 270]}}, "density_of_states": {"bin_width_cm-1": 20, "percent_of_modes": [0, 1, 8, 9, 7, 5, 7, 14, 5, 5, 23, 6, 8, 3]}, "mean_frequency_cm-1": 159, "mean_frequency_by_element_cm-1": {"Na": 142, "Bi": 77, "Pu": 85, "S": 204}, "debye_temperature_of_the_mean_frequency_K": 304, "widest_gap_cm-1": 0, "zero_point_energy_meV_per_atom": 29.5, "vibrational_free_energy_meV_per_atom": {"50 K": 29, "100 K": 24, "200 K": 4, "298 K": -27, "600 K": -167, "1000 K": -411}, "vibrational_entropy_J_per_K_mol_atoms": {"50 K": 4.2, "100 K": 12.5, "200 K": 26.0, "298 K": 35.2, "600 K": 52.1, "1000 K": 64.8}, "isochoric_heat_capacity_J_per_K_mol_atoms": {"50 K": 7.7, "100 K": 16.3, "200 K": 22.1, "298 K": 23.6, "600 K": 24.6, "1000 K": 24.8}, "isochoric_specific_heat_at_298_K_J_per_g_K": 0.293, "mean_on_site_force_constant_N_per_m": {"Na": 28, "Bi": 95, "Pu": 140, "S": 83}, "rms_displacement_along_one_axis_at_298_K_Å": {"Na": 0.14, "Bi": 0.098, "Pu": 0.089, "S": 0.1}, "rms_displacement_along_one_axis_at_0_K_Å": {"Na": 0.074, "Bi": 0.035, "Pu": 0.032, "S": 0.054}, "rms_displacement_by_axis_at_298_K_Å": {"Na": {"c": 0.129, "perpendicular to c": 0.145}, "Bi": {"c": 0.107, "perpendicular to c": 0.093}, "Pu": {"c": 0.101, "perpendicular to c": 0.083}, "S": {"c": 0.102, "perpendicular to c": 0.098}}}, "structure": {"cell": {"a": 8.166, "c": 19.848}, "sites": [["Na", "3a", 0, 0, 0], ["Na", "9e", 0.5, 0, 0], ["Bi", "3b", 0, 0, 0.5], ["Pu", "9d", 0.5, 0, 0.5], ["S", "6c", 0, 0, 0.2436], ["S", "18h", 0.1654, 0.8346, 0.0889]], "relaxed_in": "r²SCAN", "starting_structure": "a calculated one from the Alexandria database"}, "ground_state": {"method": "r²SCAN", "program": "dft", "energy_above_hull_meV_per_atom": 0, "magnetic_order": "ferromagnetic", "kind_of_order_is_decided_in_this_method": false}, "notes_on_the_results": {"notes": ["The zone's boundary is listed only where a wave doubles the cell. The softest mode there has 65% of its kinetic energy on Pu, 20% on Bi and 15% on S, and moves the atoms mostly perpendicular to c.", "The spectrum has no gap wider than 6 cm⁻¹.", "The forces are those of its calculated ferromagnetic order at 0 K.", "The remaining notes are on the crystal's structure and ground state.", "The ground state's moments on plutonium are the spins alone, without the orbital moments that spin–orbit coupling brings. The real moments on plutonium, and their order, may be quite different, or they may vanish.", "The magnetic order is undecided, since the lowest states are too close to rank with confidence."]}, "run_times": {"this_property": ["r²SCAN single point, 54 runs (spin-polarised): from 73 s (16 atoms, 6×6×6 k-mesh) to 47 min (32 atoms, 108 k-points) on 16 vCPUs, summing to 9.7 h.", "PBEsol+U single point, 5 runs (16 atoms, spin-polarised): from 4 s (16 k-points, light settings) to 27 s (5×5×5 k-mesh) on 4 vCPUs (AMD EPYC), summing to 62 s.", "PBEsol+U search for the lowest filling of the orbitals, 2 runs (16 atoms, 9 k-points, spin-polarised, light settings): 5 to 33 s each on 4 vCPUs (AMD EPYC).", "PBEsol+U relaxation (16 atoms, 3×3×3 k-mesh, spin-polarised, 6 steps): 61 s on 4 vCPUs (AMD EPYC).", "PBEsol+U single point with band energies (16 atoms, 5×5×5 k-mesh, bands at 35 k-points, spin-polarised): 17 s on 16 vCPUs (AMD EPYC).", "PBEsol+U single point with band energies (16 atoms, 5×5×5 k-mesh, bands at 3 k-points, spin-polarised): 34 s on 4 vCPUs (AMD EPYC).", "PBEsol+U DFPT permittivity and Born charges with their ground state (16 atoms, 50 k-points, 144-point k-mesh for the field's response in a reduced basis, spin-polarised): 3.6 min on 16 vCPUs (Intel Xeon).", "phonopy, phonon spectrum and thermal properties from given force constants (16 atoms): 2 s on 4 vCPUs (AMD EPYC).", "phonopy, phonon density of states from given force constants (16 atoms): 2 s on 4 vCPUs (AMD EPYC).", "phonopy, phonon dispersion from given force constants (16 atoms): 1 s on 4 vCPUs (AMD EPYC).", "Together these used 157 vCPU-hours."]}}